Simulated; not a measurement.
{"property": "capture of carriers at a defect's level", "host": "monoclinic HfO₂", "formula": "HfO2", "space_group": "P2_1/c", "defect": "Mg on a site of Hf next to Sr on a site of Hf", "symbol": "Mg_Hf–Sr_Hf", "level": "(-2/-3)", "series": ["Capture at the levels of Mg_Hf–Sr_Hf in monoclinic HfO₂", "Capture at the (-2/-3) level of Mg_Hf in monoclinic HfO₂, alone and with a neighbouring defect", "Capture at the (-2/-3) level of Sr_Hf in monoclinic HfO₂, alone and with a neighbouring defect"], "method": "Every value is calculated by DFT, and not measured, in our plane-wave PAW DFT code. Each is under its method's name: the screened hybrid HSE06; DD-r²SCAN, which is r²SCAN with a share of 1/ε∞ = 0.22 of unscreened exact exchange; the middle-range hybrid HISS; or plain r²SCAN, whose gap is too narrow. The cell has 144 sites, on r²SCAN's lattice, with one mean-value k-point and smooth cutoffs centred on 510 eV (HSE06 and HISS) and 540 eV (DD-r²SCAN and r²SCAN). Each charge's start came from a search of many sites, shapes and spins in r²SCAN and HSE06, on an earlier build. HSE06 relaxed those starts. To find two states that a downhill path joins, one charge's structure is then given the other charge and relaxed. Each method relaxed both states at those spins, and followed each along the line through the minima, with closed shells kept unpolarised. Lower electronic states were searched for at both minima's structures, and not at the other points. The points take a looser SCF tolerance than the default, which moved a test's energy by under 0.2 meV. Where the carrier leaves its orbital on the defect, the difference of the two curves is extended as a straight line. Levels have Kumagai and Oba's correction (Phys. Rev. B 89, 195205), and count from that method's own band edges. The ions beyond the cell are added, as a second vibration that a point charge displaces, to the relaxation energies, Huang–Rhys factors, light, barriers and cross-sections. Cross-sections follow Alkauskas, Yan and Van de Walle (Phys. Rev. B 90, 075202), on each method's anharmonic curves. All take HSE06's electron–phonon coupling with the bands within 26 meV of the edge, uncorrected for the cell's charge, and a point charge's Sommerfeld factor at HSE06's harmonic mean mass. That analysis is by our own code. There is no spin–orbit coupling, dispersion term, vibrational entropy or narrowing of the gap by vibrations.", "lab_check": {"result": "This kind missed most of the marks that were set before it was compared with measurements. Only its levels passed. The figures are HSE06's, mostly for Si, Ge and GaN, and no gate oxide or silicon nitride was checked.", "levels": "Passed in HSE06 and DD-r²SCAN, and missed in the other two. 55 of 57 were found, and missed by 0.13 eV on average (10% of the gap), and by up to 0.67. DD-r²SCAN's missed by 0.13, HISS's by 0.18 and r²SCAN's by 0.28. Differences within a host missed by 0.14 eV, which is 90% of their mean size, though those over 0.2 eV had the right sign in 93% of pairs. The only three in oxides (Ga₂O₃ and ZnO) were all about 0.4 eV too shallow (34 to 71% of their depth). HSE06's gaps of GaN and AlN are 8% too narrow, and the other hybrids' 5 to 16% too wide. Oxides' gaps may be further off.", "relaxation_energies": "Missed. 20 were too large by 0.17 eV on average (53% of the measured mean), as an offset and not a factor, and the other hybrids' were larger still. In GaN about 0.07 eV of that comes from how the measured ones are defined. Changes within a host were good to 28%, and those over 0.1 eV had the right sign in 96% of pairs. Ten phonon energies were 37% too low, largely as they leave out the ions beyond the cell.", "light": "Missed. All 16 energies were too low, by 0.45 eV on average (17%; DD-r²SCAN's missed by 12% and HISS's by 11%) and by up to 1.3 in ZnO, though changes over 0.2 eV within a host all had the right sign. Ten widths in GaN were within 11% on average, but their order was unreliable.", "cross_sections": "Missed badly. 30 of 44 got a value. The 16 that release under three times their relaxation energy were off by a median factor of 10, and by up to 10⁵. The other 14 were off by a median factor of about 6,000, and by up to 10¹⁰ or more, nearly all too low, as were all 7 at attractive centres.", "barriers": "Missed. The cross-sections' own had a value for only 11, which missed by 0.02 eV on average, or as much as their size. Of the 16 classical barriers on the curves, 8 were under 0.1 eV, and the rest were 0.12 to 2.3 eV. So a high barrier or a small cross-section here doesn't show that the real capture is slow."}, "known_error": "A random sample, of 69 levels of 25 defects, was repeated in HSE06 in a cell about twice as large, at one k-point. In gaps over 2 eV the levels moved by 0.3% of the gap on average, the relaxation energies by 1.5% of their mean and the barriers by 5% of theirs. In narrower gaps those were 1.3%, 7% and 27%, the last mostly in a few cases. Cross-sections typically moved under twofold, but at worst by over 10⁵ (in Ge). By the later, fuller set of those repeats, about one in nine distances between the minima, and one in seven Huang–Rhys factors, moved by 10% or more. Searching 26 crossings in all coordinates changed their barriers by about 20% of their mean, and lowered 5 by over 0.1 eV. In a small cell, VASP's HSE06 repeated 172 sums of the two relaxation energies to 0.3% of their mean in the wider gaps, and to 0.5% in the narrower. In one more it ended in another electronic state, and was 55% higher. A barrier that rests on an extended curve is rough. Searching 61 defects again, with three times the random moves, found a lower state at 7 of their 183 stable charges (4%).", "definitions": "Q is the mass-weighted distance along the straight line from the higher charge's minimum (x = 0) to the lower's (x = 1). A charge's relaxation energy is its energy at the other's structure above its own minimum. Its phonon energy is from the cell's curvature along Q about that minimum, and its Huang–Rhys factor counts the phonons in its relaxation. A barrier on the curves is the least classical energy at which the two states meet, with the carrier at its band's edge. Tunnelling or a crossing off the line can make a real activation energy far lower, and a repulsive centre's field adds to it. Marcus's is (released − λ)²/4λ, for the mean relaxation energy λ, where the two are within twofold. A capture is inverted if it releases more than the final charge's relaxation energy. Light's energies are vertical ones, between the level and that band's edge. They're given where they lie in the gap and both charges keep the carrier on the defect, and don't show that it glows. A width is at half height, for a Gaussian. It takes one vibration along the line for all those in the cell, and so is narrower than they would give wherever soft and stiff ones both take part. A cross-section is for direct capture by many phonons alone, into one final structure, and is the coefficient over √(3kT/m), with the density-of-states mass. It leaves out capture through excited or hydrogen-like states, other vibrations, Auger capture and light, so a real one can be far larger. The carrier is taken to be in its band, though many oxides trap holes by themselves. A host's atom between the sites, with an empty site beside it, has sometimes just swung aside by about 1 Å, with its bonds whole. A small v is a vacancy.", "notes_with_values_in_HSE06_unless_they_name_another_method": ["In this host HSE06 traps a hole with no defect, about 0.11 eV from its band's edge. So a defect binds one only by as much as its level is deeper than that.", "Some of these results are doubtful; see the notes after them."], "band_gap_eV": {"HSE06": 5.72, "DD-r²SCAN": 6.58, "HISS": 6.58, "r²SCAN": 4.59}, "level_above_valence_band_eV": {"HSE06": 2.33, "DD-r²SCAN": 2.61, "HISS": 2.92, "r²SCAN": 1.34}, "distance_between_the_minima_u½Å": {"HSE06": 3.8, "DD-r²SCAN": 3.9, "HISS": 3.98, "r²SCAN": 3.9}, "longest_move_of_an_atom_Å": {"HSE06": 0.47, "DD-r²SCAN": 0.48, "HISS": 0.51, "r²SCAN": 0.45}, "part_of_each_relaxation_energy_from_ions_beyond_the_cell_eV": 0.28, "states": [{"charge": -2, "net_spin_μB": 0, "structure_in_HSE06": "One O lies between the sites, with 1 O at 1.46 Å, 1 Mg at 1.99 Å, 2 Hf at 2.13 to 2.78 Å and 1 Sr at 2.74 Å. One Mg lies 0.41 Å from a 7-fold site of Hf, with 6 O at 1.96 to 2.37 Å. One Sr lies 0.45 Å from a 7-fold site of Hf, with 8 O at 2.26 to 3.13 Å. A 3-fold site of O is empty, 1.11 Å from the O, 2.38 Å from the Mg and 1.64 Å from the Sr.", "relaxation_energy_eV": {"HSE06": 2.55, "DD-r²SCAN": 2.68, "HISS": 3.21, "r²SCAN": 1.59}, "phonon_energy_meV": {"HSE06": 61, "DD-r²SCAN": 60, "HISS": 65, "r²SCAN": 54}, "Huang_Rhys_factor": {"HSE06": 40.0, "DD-r²SCAN": 43.0, "HISS": 49.0, "r²SCAN": 28.0}}, {"charge": -3, "net_spin_μB": 1, "structure_in_HSE06": "One Mg lies on a 7-fold site of Hf, with 6 O at 1.99 to 2.31 Å. One Sr lies 0.31 Å from a 7-fold site of Hf, with 7 O at 2.27 to 2.57 Å. Those two atoms are 3.77 Å apart.", "relaxation_is_a_rough_one_from_an_extended_curve_in": "HSE06, HISS and r²SCAN", "relaxation_energy_eV": {"HSE06": 4.11, "DD-r²SCAN": 4.27, "HISS": 4.62, "r²SCAN": 3.7}, "phonon_energy_meV": {"HSE06": 38, "DD-r²SCAN": 37, "HISS": 37, "r²SCAN": 35}, "Huang_Rhys_factor": {"HSE06": 100.0, "DD-r²SCAN": 110.0, "HISS": 120.0, "r²SCAN": 100.0}}], "electron_capture": {"reaction": "Mg_Hf–Sr_Hf(-2) + e⁻ → Mg_Hf–Sr_Hf(-3)", "centre": "repulsive", "energy_released_eV": {"HSE06": 3.39, "DD-r²SCAN": 3.97, "HISS": 3.66, "r²SCAN": 3.25}, "barrier_rests_on_an_extended_curve_in": "HSE06, HISS and r²SCAN", "barrier_on_the_curves_eV": {"HSE06": 0.04, "DD-r²SCAN": 0.01, "HISS": 0.06, "r²SCAN": 0.02}, "Marcus's_barrier_eV": {"HSE06": 0.0, "DD-r²SCAN": 0.02, "HISS": 0.0}, "no_cross_section": "No usable electron–phonon coupling was obtained."}, "hole_capture": {"reaction": "Mg_Hf–Sr_Hf(-3) + h⁺ → Mg_Hf–Sr_Hf(-2)", "centre": "attractive", "energy_released_eV": {"HSE06": 2.33, "DD-r²SCAN": 2.61, "HISS": 2.92, "r²SCAN": 1.34}, "barrier_on_the_curves_eV": {"HSE06": 0.02, "DD-r²SCAN": 0.0, "HISS": 0.02, "r²SCAN": 0.04}, "Marcus's_barrier_eV": {"HSE06": 0.08, "DD-r²SCAN": 0.05, "HISS": 0.06}, "no_cross_section": "No usable electron–phonon coupling was obtained."}, "agreement_between_methods": {"the_level_lies": {"in the gap's lower half": "HSE06, DD-r²SCAN, HISS and r²SCAN"}, "the_lower_barrier_on_the_curves_is": {"neither, within 0.05 eV or both too high": "HSE06, DD-r²SCAN, HISS and r²SCAN"}, "the_electron's_capture_is": {"not inverted": "HSE06, DD-r²SCAN, HISS and r²SCAN"}, "the_hole's_capture_is": {"not inverted": "HSE06, DD-r²SCAN, HISS and r²SCAN"}, "range_of_λ_among_the_hybrids_as_percent_of_its_mean": 16}, "atoms_in_HSE06": {"orbital_that_takes_the_carrier": "By Löwdin's projections at x = 0.5 and one k-point, which can make like atoms differ, it has 47% on O1 (mostly p) and 40% on O2 (mostly p), and 1% on the half of the atoms that is furthest from the defect.", "bonds_and_near_distances_that_change_most_Å_from_-2_to_-3": ["O1–O2 1.456 → 2.102", "O1–Sr1 2.736 → 2.404", "O5–Sr1 3.127 → 3.402", "Hf3–O2 2.264 → 2.103", "O1–Hf2 2.783 → 2.929", "O12–Sr1 2.683 → 2.568"], "columns": "atom | place at x = 0, in Å from the defect's middle | move to x = 1, in Å | moments at x = 0 and 1, in μB | Bader charges likewise", "nearest_atoms": ["O1 | -0.83 0.05 -0.55 | 0.39 0.19 0.18 | 0.00 0.57 | -0.77 -1.05", "Mg1 | -0.96 -1.51 0.69 | 0.01 0.11 -0.06 | 0.00 0.01 | 1.76 1.76", "Sr1 | 1.59 1.13 0.11 | 0.11 0.08 -0.03 | 0.00 0.03 | 1.62 1.60", "O2 | -2.10 0.01 -1.25 | -0.18 0.00 -0.11 | 0.00 0.35 | -0.78 -1.17", "O3 | 0.87 -2.22 0.71 | -0.02 -0.03 0.03 | 0.00 0.00 | -1.43 -1.41", "O4 | -2.11 -2.80 1.69 | 0.01 0.01 -0.02 | 0.00 0.00 | -1.45 -1.44", "O5 | -0.12 -0.40 2.24 | -0.05 -0.08 0.12 | 0.00 0.00 | -1.42 -1.40", "Hf1 | -0.54 1.07 -2.39 | -0.04 -0.08 0.11 | 0.00 0.00 | 2.71 2.73", "O6 | -1.68 -2.64 -0.99 | 0.01 0.01 -0.01 | 0.00 0.00 | -1.44 -1.44", "O7 | 0.70 3.10 0.77 | 0.02 0.04 0.00 | 0.00 0.00 | -1.35 -1.35", "O8 | 2.74 -0.21 1.59 | -0.01 0.00 0.01 | 0.00 0.00 | -1.40 -1.40", "O9 | -2.63 -0.04 1.49 | 0.01 -0.01 -0.01 | 0.00 0.00 | -1.43 -1.43", "O10 | 1.11 2.05 -2.05 | -0.01 0.01 -0.01 | 0.00 0.00 | -1.35 -1.36", "O11 | 3.11 -0.27 -1.21 | 0.02 -0.01 -0.02 | 0.00 0.00 | -1.40 -1.40", "O12 | 3.54 2.56 -1.04 | 0.02 0.01 -0.01 | 0.00 0.00 | -1.40 -1.41", "Hf2 | -3.16 1.44 0.09 | 0.04 -0.06 -0.05 | 0.00 0.00 | 2.76 2.77", "Hf3 | -2.75 -1.69 -2.61 | -0.01 0.05 0.02 | 0.00 0.01 | 2.75 2.75"]}, "curves_in_HSE06": {"columns": "x | Q in u½Å | the cell's energy in eV above its own minimum, of Mg_Hf–Sr_Hf(-2) | of Mg_Hf–Sr_Hf(-3). Brackets mark a point that the curve leaves out, as one charge's electrons are changing their state there or before it, and a dash one that wasn't obtained.", "points": ["-0.49 | -1.87 | 2.660 | –", "-0.39 | -1.47 | 1.448 | –", "-0.27 | -1.04 | 0.631 | –", "-0.18 | -0.69 | 0.246 | (4.156)", "0.00 | 0.00 | 0.000 | (3.780)", "0.25 | 0.95 | 0.303 | 1.994", "0.50 | 1.90 | 0.956 | 0.770", "0.75 | 2.85 | 1.675 | 0.169", "1.00 | 3.80 | 2.267 | 0.000", "1.22 | 4.63 | 2.657 | 0.109", "1.53 | 5.79 | (3.109) | 0.564", "1.85 | 7.04 | – | 1.373", "2.21 | 8.39 | – | 2.650"]}, "host_crystal": {"primitive_cell_Å": ["5.1136 0.0000 -0.0068", "0.0000 5.1816 0.0000", "-0.8647 0.0000 5.2237"], "supercell_matrix": [[-1, 2, -1], [1, 2, 1], [2, -1, -1]], "nearest_image_Å": 12.4, "means_over_directions_in_r²SCAN": {"optical_permittivity": 4.55, "static_permittivity": 17.6, "mean_longitudinal_optical_phonon_meV": 83}, "masses_of_one_band_and_valley_in_HSE06": {"electron": {"density_of_states": 1.6, "harmonic_mean": 1.3}, "hole": {"density_of_states": 3.1, "harmonic_mean": 2.7}}}, "notes_on_the_results": {"notes_with_values_in_HSE06_unless_they_name_another_method": ["At the other charge's structure Mg_Hf–Sr_Hf(-2) has a lower electronic state than the one whose values are given: by 0.47 eV in HSE06 (net spin 2 μB), 0.59 eV in DD-r²SCAN (net spin 2 μB), 0.61 eV in HISS (net spin 0 μB) and 0.41 eV in r²SCAN (net spin 2 μB).", "Mg_Hf–Sr_Hf(-3) is never the lowest charge (a negative U), by at least 0.01 eV: -2 and -4 are equal at 2.32 eV from the valence band's edge."]}, "run_times": ["HSE06 relaxation and search for lower electronic states in our DFT code, 3 runs (144 atoms): 32 to 46 s each on one H100.", "HSE06 in our DFT code: both charges' relaxations, the points of both curves, and the searches for lower electronic states (144 atoms): 268 s on one H100.", "HSE06 relaxation of the perfect supercell, and band edges in the primitive cell, in our DFT code (144 atoms): 19 s on one H200.", "HSE06 electron–phonon couplings with the band edges in our DFT code (144 atoms): 71 s on one H100.", "DD-r²SCAN in our DFT code: both charges' relaxations, the points of both curves, and the searches for lower electronic states (144 atoms): 332 s on one H100.", "DD-r²SCAN relaxation of the perfect supercell, and band edges in the primitive cell, in our DFT code (144 atoms): 17 s on one H200.", "HISS in our DFT code: both charges' relaxations, the points of both curves, and the searches for lower electronic states (144 atoms): 456 s on one H100.", "HISS relaxation of the perfect supercell, and band edges in the primitive cell, in our DFT code (144 atoms): 49 s on one H200.", "r²SCAN in our DFT code: both charges' relaxations, the points of both curves, and the searches for lower electronic states (144 atoms): 1,287 s on 32 vCPUs (Intel Xeon 6975P-C).", "r²SCAN relaxation of the perfect supercell, and band edges in the primitive cell, in our DFT code (144 atoms): 20 s on 32 vCPUs (AMD EPYC)."]}